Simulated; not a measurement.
{"formula": "Tl2MnNpTe4", "space_group": "P2/m", "property": "band gap", "method": {"name": "HSE06, without phonons or spin–orbit coupling", "program": "dft", "known_error": "In our tests HSE06 left no gap in two magnets that are measured to have one of about 1 eV or more."}, "notes": ["The calculation keeps the crystal's symmetry, so it could miss a gap that needs orbitals or charges to order, or atoms to pair.", "The remaining notes are on the crystal's structure and ground state.", "A partly filled 5f shell has several states in r²SCAN, and a calculation can end in one that is up to 0.1 eV per atom above the lowest, with another gap and another ranking of the magnetic orders. In our tests, r²SCAN's volumes for metals with moments on uranium, plutonium or americium ran from 6% too small to 15% too large.", "The ground state's moments on neptunium are the spins alone, without the orbital moments that spin–orbit coupling brings. The real moments on neptunium, and their order, may be quite different, and in many such metals they vanish.", "DFT can miss strong correlation in the 5f bands of neptunium, so the real states at the Fermi level may be quite different.", "r²SCAN+rVV10 can give a metal moments that are too large, or that the real one lacks, and can choose the wrong order."], "caution": "The crystal's structure or ground state is in some doubt; see the notes after the results.", "values": {"band_gap_eV": 0.0}, "structure": {"cell": {"a": 7.396, "b": 4.347, "c": 8.438, "beta": 107.21}, "sites": [["Tl", "1a", 0, 0, 0], ["Tl", "1e", 0.5, 0.5, 0], ["Mn", "1f", 0, 0.5, 0.5], ["Np", "1g", 0.5, 0, 0.5], ["Te", "2m", 0.2246, 0, 0.7028], ["Te", "2n", 0.2533, 0.5, 0.2854]], "relaxed_in": "r²SCAN+rVV10", "starting_structure": "a calculated one from the Alexandria database"}, "ground_state": {"method": "r²SCAN+rVV10", "program": "dft", "energy_above_hull_meV_per_atom": 51, "band_gap_eV": 0.0, "band_gap_with_spin_orbit_eV": 0.0, "magnetic_order": "ferromagnetic"}, "notes_on_the_results": {"notes": ["The valence and conduction bands overlap, by at least 0.05 eV.", "It isn't counted as a half-metal in HSE06: the majority spin has a gap of 0.17 eV, but the Fermi level lies at or beyond its lower edge.", "The remaining notes are on the crystal's structure and ground state.", "The gap depends on the magnetic order: on the k-points of the final runs in r²SCAN+rVV10, an order with opposed spins at +6.5 meV per Mn or Np atom has a gap of about 0.3 eV, where the given order has none.", "The ground state's bands, in r²SCAN+rVV10, touch or overlap only slightly, and that functional can close a real gap.", "Spin–orbit coupling takes the ground state's density of states at the Fermi level from 0.15 to 0.20 per eV per atom."]}, "run_times": {"this_property": ["HSE06 single point with band energies (8 atoms, 72 k-points, bands at 10 k-points, spin-polarised): 18 min on 16 vCPUs (Intel Xeon).", "HSE06 single point with band energies (8 atoms, 72 k-points, bands at 10 k-points, spin-polarised): 14 min on 32 vCPUs (Intel Xeon).", "PBEsol+U single point, 3 runs (8 atoms, 12 k-points, spin-polarised): 14 s to 3.7 min each on 4 vCPUs (Intel Xeon), summing to 4.6 min.", "PBEsol+U search for the lowest filling of the orbitals (8 atoms, 12 k-points, spin-polarised, light settings): 37 s on 4 vCPUs (Intel Xeon).", "Together these used 13 vCPU-hours."]}}